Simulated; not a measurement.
{"material": "amorphous Si₂₄As₇Se₆₉", "family": "selector and phase-change alloys", "design": {"base": "Se", "second": "As", "second_percent": 7, "third": "Si", "third_percent": 24, "fourth": null, "fourth_percent": 0}, "nominal_atomic_percent": {"As": 7.0, "Se": 69.0, "Si": 24.0}, "method": "One cell of this glass, which learned potentials quenched from the melt and DFT then relaxed. One cell's values scatter about the glass's. The melts were cooled under a load, which was chosen to bring six trial glasses near their measured densities. So fast a quench leaves more disorder than a real glass has, and the composition may really crystallise or unmix. VASP then calculated the cells in r²SCAN+rVV10 at one k-point, without spin. A cell counts as relaxed if no force is over 0.15 eV/Å. A learned potential proposes how the ions follow a strain or a field, and directions in which it slides are pinned. That can leave one cell's modulus a fifth too high. The moduli are Voigt's averages, an upper bound. Neighbours are counted within 0.4 Å of the sum of their covalent radii but not across four-membered rings, and their means are over the atoms. The mean bond length averages each kind of bond's median. The formation energy is from the elements' crystals and molecules, whose runs had their own cutoff and k-meshes, with no correction. The electrons' responses are plain r²SCAN's. The spectrum is of independent electrons on a finer mesh, with the empty bands raised by HSE06's shift. Tauc's line is fitted where α is 100,000 to 400,000 per cm. The index is at 1550 nm, from that spectrum alone. The index leaves out the defects' absorption, below the Tauc gap or under 0.25 eV in r²SCAN. A nearly gapless cell's index can be a fifth from the others'.", "check_against_measurements": {"summary": "Against measurements on chalcogenide films and glasses, this method's mean error, and its root-mean-square error in a change, were: density 3% low and 4% (32 cases, and 1 with no value); Young's modulus 14% low and 20% (32 cases); index 7% high and 11% (18 cases); dielectric constant κ 4% high and 24% (8 cases, and 2 with no value); Tauc gap 22% low and 29% (27 cases). Over amorphous materials of all sorts, they were 1% high and 2% for 50 bond lengths, and 1% high and 13% for 53 coordination numbers. Between like materials the Tauc gap did no better than predicting no change. There were too few cases to judge dielectric constant κ. No formation energy or thermal conductivity was compared.", "properties": {"density": {"bar": "met", "least_change_taken_as_resolved": "10%"}, "Young's modulus": {"bar": "missed, with an error in a change of 20%, against a bar of 13% and 44% for predicting no change", "least_change_taken_as_resolved": "22%"}, "refractive index": {"bar": "missed, with an error in a change of 11%, against a bar of 3.5% and 22% for predicting no change", "least_change_taken_as_resolved": "13%"}, "mean bond length": {"bar": "missed, with an error in a change of 2.7% among films, against a bar of 2% and 22% for predicting no change", "least_change_taken_as_resolved": "4%"}, "mean coordination number": {"bar": "missed, with an error in a change of 13% (15% among films), against a bar of 10% and 69% for predicting no change", "least_change_taken_as_resolved": "17%"}}, "failed": {"Tauc gap, between like materials": "an error in a change of 29%, against a bar of 9% and 24% for predicting no change"}}, "atoms_in_the_cell": {"As": 6, "Se": 68, "Si": 24}, "density_g_per_cm3": 3.702, "youngs_modulus_gpa": 14.84, "mean_coordination": 2.551, "mean_bond_length_angstrom": 2.316, "formation_energy_ev_per_atom": -0.312, "static_dielectric_constant": 6.673, "refractive_index": 2.271, "tauc_gap_ev": 2.362, "bulk_modulus_gpa": 12.879, "shear_modulus_gpa": 5.673, "electronic_dielectric_constant": 5.236, "hse06_gap_between_levels_at_gamma_ev": 2.343, "failures": [], "structure_from_the_learned_potential": {"cubic_cell_side_angstrom": 14.266, "positions_angstrom": {"As": [[10.114, 14.085, 10.809], [1.702, 0.147, 13.074], [8.96, 6.061, 4.459], [7.216, 2.58, 2.839], [8.438, 13.816, 0.34], [13.949, 9.979, 12.239]], "Se": [[6.142, 12.598, 5.694], [10.957, 0.715, 12.916], [4.235, 8.706, 6.203], [12.941, 5.415, 0.94], [5.613, 4.004, 13.172], [10.194, 11.864, 11.798], [4.623, 9.87, 9.628], [1.357, 8.726, 8.482], [7.186, 11.993, 1.562], [9.947, 10.084, 0.741], [11.661, 7.866, 3.152], [7.17, 1.593, 0.65], [8.755, 0.252, 4.338], [0.637, 7.739, 11.988], [2.553, 5.748, 0.107], [11.748, 0.955, 2.157], [0.572, 7.882, 4.959], [7.18, 13.868, 12.554], [7.833, 4.987, 10.113], [9.69, 12.233, 7.123], [12.442, 11.731, 2.206], [4.892, 6.98, 11.5], [13.514, 1.99, 7.209], [5.238, 1.533, 3.831], [12.689, 12.33, 4.456], [4.885, 4.689, 7.729], [0.033, 12.592, 1.028], [2.679, 4.59, 4.521], [8.73, 4.853, 6.506], [0.314, 1.887, 14.106], [1.4, 11.373, 11.212], [11.537, 5.85, 11.11], [3.376, 9.495, 13.869], [1.758, 0.552, 10.673], [8.401, 6.524, 13.17], [10.291, 2.972, 12.985], [5.398, 1.668, 10.138], [8.063, 8.605, 6.846], [2.646, 12.133, 7.519], [11.641, 1.314, 5.892], [7.083, 1.706, 7.184], [11.194, 8.487, 13.717], [9.07, 10.651, 4.09], [13.483, 2.848, 10.779], [12.22, 13.681, 9.646], [6.575, 8.433, 1.445], [2.158, 10.783, 3.745], [2.514, 4.074, 11.037], [3.626, 7.466, 2.883], [6.618, 5.425, 4.327], [1.127, 5.138, 7.579], [9.367, 8.502, 10.181], [3.066, 1.775, 7.098], [10.344, 2.584, 9.28], [0.603, 1.019, 3.629], [6.268, 4.679, 2.122], [5.057, 12.176, 9.843], [11.543, 9.129, 7.002], [10.026, 4.462, 2.987], [10.552, 5.742, 7.711], [12.674, 9.867, 10.172], [13.097, 4.638, 4.789], [4.334, 11.16, 2.841], [0.283, 12.076, 7.606], [3.821, 1.259, 13.377], [0.367, 8.766, 1.265], [6.956, 10.042, 12.472], [7.364, 12.133, 9.45]], "Si": [[12.74, 0.353, 4.139], [3.184, 9.893, 7.845], [6.64, 0.526, 5.284], [8.389, 12.473, 5.272], [9.874, 7.894, 8.021], [0.818, 5.651, 5.353], [9.655, 10.134, 6.24], [12.631, 7.666, 1.098], [12.002, 5.606, 3.024], [5.058, 2.427, 8.009], [7.662, 10.12, 0.363], [6.672, 5.634, 11.982], [2.937, 4.055, 6.729], [2.665, 8.711, 4.53], [3.803, 5.256, 12.514], [7.94, 11.926, 11.652], [3.424, 1.991, 11.26], [12.433, 1.613, 9.174], [1.753, 7.87, 13.944], [11.365, 3.587, 11.081], [13.927, 0.56, 1.552], [9.329, 6.422, 11.088], [0.376, 10.588, 9.346], [4.411, 9.209, 1.643]]}}, "structure_relaxed_by_dft": {"cubic_cell_side_angstrom": 14.281, "positions_angstrom": {"As": [[10.175, 14.076, 10.754], [1.722, 0.14, 13.088], [9.002, 6.103, 4.47], [7.273, 2.58, 2.796], [8.502, 13.858, 0.33], [13.873, 9.975, 12.201]], "Se": [[6.158, 12.646, 5.723], [11.059, 0.638, 12.873], [4.299, 8.739, 6.217], [13.002, 5.477, 0.951], [5.589, 4.008, 13.242], [10.225, 11.804, 11.647], [4.635, 9.881, 9.727], [1.471, 8.589, 8.576], [7.204, 12.065, 1.531], [9.957, 10.154, 0.719], [11.645, 7.939, 3.13], [7.187, 1.598, 0.605], [8.782, 0.247, 4.354], [0.605, 7.735, 12.056], [2.543, 5.79, 0.142], [11.692, 0.999, 2.111], [0.605, 7.921, 4.966], [7.291, 13.911, 12.521], [7.854, 4.939, 10.194], [9.725, 12.216, 7.147], [12.397, 11.783, 2.178], [4.923, 6.983, 11.552], [13.487, 2.059, 7.158], [5.291, 1.576, 3.842], [12.566, 12.377, 4.444], [4.884, 4.733, 7.724], [14.264, 12.622, 0.993], [2.666, 4.62, 4.51], [8.737, 4.867, 6.498], [0.386, 1.902, 14.167], [1.281, 11.39, 11.147], [11.565, 5.812, 11.141], [3.384, 9.518, 13.877], [1.803, 0.546, 10.685], [8.423, 6.52, 13.233], [10.391, 2.897, 13.028], [5.417, 1.692, 10.139], [8.035, 8.572, 6.927], [2.599, 12.061, 7.64], [11.579, 1.385, 5.897], [7.117, 1.725, 7.216], [11.187, 8.532, 13.713], [9.009, 10.615, 4.137], [13.536, 2.801, 10.775], [12.277, 13.664, 9.578], [6.602, 8.517, 1.475], [2.171, 10.832, 3.772], [2.501, 4.096, 11.101], [3.644, 7.521, 2.893], [6.65, 5.462, 4.298], [1.108, 5.118, 7.577], [9.383, 8.471, 10.242], [3.104, 1.796, 7.088], [10.376, 2.549, 9.306], [0.507, 0.976, 3.638], [6.359, 4.707, 2.104], [5.003, 12.207, 9.877], [11.514, 9.068, 6.984], [10.054, 4.516, 2.968], [10.49, 5.671, 7.852], [12.668, 9.713, 10.108], [13.056, 4.755, 4.839], [4.335, 11.209, 2.861], [0.256, 11.779, 7.423], [3.849, 1.252, 13.373], [0.347, 8.855, 1.263], [6.965, 10.082, 12.476], [7.31, 12.197, 9.428]], "Si": [[12.632, 0.382, 4.121], [3.231, 9.838, 7.926], [6.675, 0.554, 5.306], [8.408, 12.482, 5.305], [9.859, 7.854, 8.076], [0.815, 5.692, 5.362], [9.616, 10.105, 6.284], [12.634, 7.733, 1.085], [12.022, 5.678, 3.01], [5.085, 2.469, 8.013], [7.678, 10.181, 0.347], [6.692, 5.615, 12.054], [2.941, 4.075, 6.72], [2.705, 8.761, 4.57], [3.799, 5.285, 12.57], [7.966, 11.94, 11.606], [3.451, 2.019, 11.269], [12.473, 1.596, 9.144], [1.741, 7.915, 13.993], [11.424, 3.541, 11.109], [13.876, 0.566, 1.538], [9.358, 6.384, 11.151], [0.361, 10.457, 9.289], [4.423, 9.264, 1.639]]}}, "run_times": ["melt and quench on a learned NEP in LAMMPS, and an anneal on PET-MAD-S 1.6, 6 runs (98 to 102 atoms): 774 to 1,223 s each on 4 vCPUs (AMD EPYC, Intel Xeon).", "r²SCAN+rVV10 relaxation in VASP, 6 runs (98 to 102 atoms): 312 to 1,192 s each on 16 vCPUs (AMD EPYC, Intel Xeon).", "r²SCAN response to a field in VASP, 4 runs (98 to 102 atoms): 1,362 to 2,234 s each on 16 vCPUs (AMD EPYC, Intel Xeon).", "r²SCAN+rVV10 force constants in VASP, 4 runs (98 to 102 atoms): 637 to 851 s each on 16 vCPUs (AMD EPYC, Intel Xeon).", "r²SCAN+rVV10 elastic constants in VASP, 6 runs (98 to 102 atoms): 745 to 1,781 s each on 16 vCPUs (AMD EPYC).", "HSE06 levels in VASP, 4 runs (98 to 102 atoms): 131 to 209 s each on 16 vCPUs (AMD EPYC, Intel Xeon).", "r²SCAN optical spectrum in VASP, 4 runs (98 to 102 atoms): 433 to 992 s each on 16 vCPUs (AMD EPYC, Intel Xeon)."]}